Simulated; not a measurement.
{"formula": "K7Pt4(CN)16·6H2O", "space_group": "P-1", "property": "plasma frequency and Fermi velocity", "method": {"name": "r²SCAN+rVV10", "program": "The DFT code and BoltzTraP2 26.3.1", "known_error": "In our tests on 28 metals, its plasma frequencies missed the measured ones by 13% in the median and were mostly too high, most of all in the magnets Fe and FeSn, at 1.7 and 2.6 times the measured."}, "caution": "Some of these results are doubtful; see the notes after them.", "values": {"plasma_frequency_eV": null, "rms_fermi_velocity_1e5_m_per_s": null, "resistivity_times_mean_free_path_1e-16_ohm_m2": null}, "structure": {"cell": {"a": 9.159, "b": 10.083, "c": 11.305, "alpha": 103.71, "beta": 110.64, "gamma": 106.25}, "sites": [["K", "1a", 0, 0, 0], ["K", "2i", -0.0059, 0.8304, 0.6088], ["K", "2i", 0.2806, 0.5716, 0.6756], ["K", "2i", 0.3732, 0.251, 0.869], ["Pt", "1c", 0, 0.5, 0], ["Pt", "1f", 0.5, 0, 0.5], ["Pt", "2i", 0.2343, 0.7468, 0.2579], ["C", "2i", 0.0297, 0.3636, 0.0999], ["C", "2i", 0.0786, 0.8517, 0.2323], ["C", "2i", 0.1339, 0.6647, 0.3685], ["C", "2i", 0.1874, 0.4972, 0.9504], ["C", "2i", 0.3288, 0.8401, 0.1508], ["C", "2i", 0.3266, 0.0361, 0.5552], ["C", "2i", 0.3855, 0.6362, 0.276], ["C", "2i", 0.4737, 0.1366, 0.4015], ["O", "2i", 0.2919, 0.4097, 0.4526], ["O", "2i", 0.2927, 0.8515, 0.8026], ["O", "2i", 0.337, 0.2407, 0.0916], ["N", "2i", 0.014, 0.0884, 0.7853], ["N", "2i", 0.0425, 0.2859, 0.1607], ["N", "2i", 0.0712, 0.6269, 0.4347], ["N", "2i", 0.2272, 0.0631, 0.5865], ["N", "2i", 0.2956, 0.5015, 0.9185], ["N", "2i", 0.383, 0.8974, 0.0888], ["N", "2i", 0.4708, 0.5697, 0.2768], ["N", "2i", 0.4546, 0.216, 0.3438], ["H", "2i", 0.2441, 0.3998, 0.3581], ["H", "2i", 0.2986, 0.8569, 0.8913], ["H", "2i", 0.3314, 0.3366, 0.1225], ["H", "2i", 0.3869, 0.3809, 0.465], ["H", "2i", 0.3749, 0.2216, 0.1759], ["H", "2i", 0.4044, 0.9238, 0.8265]], "relaxed_in": "r²SCAN+rVV10", "starting_structure": "a calculated one from the Materials Cloud three-dimensional crystals database, as copied in the data set Massive Atomic Diversity"}, "ground_state": {"method": "r²SCAN+rVV10", "program": "dft", "energy_above_hull_meV_per_atom": 151, "magnetic_order": "none"}, "notes_on_the_results": {"notes": ["BoltzTraP2 interpolated the bands from 7658 irreducible k-points. The sums over the Fermi surface are at 300 K, without spin–orbit coupling. The plasma frequency is Drude's, unscreened. All electrons are taken to have one mean free path λ, which isn't calculated. Correlations that make electrons heavier are left out. The figures below failed a check, so they are only a guide, and aren't given as values.", "The plasma frequency is 3.30 eV along [111] and 0.01 across that direction, with a root mean square of 1.91. The root-mean-square velocity is 10.8 × 10⁵ m/s. On their own k-mesh, these sums have 0.017 states per eV and atom at the Fermi level.", "The resistivity times λ is 48.4 × 10⁻¹⁶ Ω m² along [111] and over 100000 across that direction, with a harmonic mean of 145. A product of over 999 isn't given as a value, since it is only rough, and the k-mesh's noise can make it far too low.", "With under 0.02 states per eV and atom at the Fermi level the sums are unsure, since the k-meshes may miss or misjudge such small pockets of carriers.", "A plasma frequency under 0.2 eV may be mostly the k-mesh's noise.", "The remaining notes are on the crystal's structure and ground state.", "The ground state's Fermi level lies about 0.7 eV below a gap of about 0.8 eV, with 1 hole between them for every 61 atoms."]}, "run_times": {"this_property": ["r²SCAN+rVV10 single point with band energies, 28 runs (61 atoms, 64 k-points): from 93 s (bands at 123 k-points) to 10 min (bands at 589 k-points) on 16 vCPUs, summing to 2.0 h.", "BoltzTraP2, band interpolation and Boltzmann transport, 5 runs (61 atoms, 1 band): from 3 s (51 irreducible k-points) to 31 s (2,722 irreducible k-points) on 4 vCPUs (Intel Xeon), summing to 45 s.", "BoltzTraP2, band interpolation and Boltzmann transport (61 atoms, 1 band, 7,658 irreducible k-points): 2.9 min on 32 vCPUs (AMD EPYC).", "Together these used 33 vCPU-hours."]}}